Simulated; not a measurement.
{"formula": "K4U3TiN8", "space_group": "C2", "property": "electric field gradients and quadrupole couplings", "method": {"name": "r²SCAN", "program": "dft", "known_error": "In our tests on 74 crystals, none a known magnet or with a U, 83 quadrupole couplings lay typically 10% from the measured ones, but small ones can be far off, and in four salts with nearly degenerate d orbitals Fe's Mössbauer splittings were mostly 1.6 to 3 times too large."}, "notes": ["The gradients are for atoms at rest. Vzz is the tensor's principal value of largest size. A coupling is the size of eQVzz/h, for the isotope's tabulated quadrupole moment Q (Stone, IAEA, INDC(NDS)-0833, 2021). A site's number counts its element's sites in the structure's order.", "Spin–orbit coupling is left out, which can move the gradients at and beside U. In our tests it moved some heavy elements' by next to nothing, and Bi's in Bi₂Se₃ by over half.", "The gradients are those of the magnetic state, whose order, uneven filling of the orbitals or slight distortion can give a site a gradient or an asymmetry that the structure's symmetry forbids. Where it makes a site's atoms differ, the largest is given. An NQR line leaves out the hyperfine field of that order, which would split it.", "The remaining notes are on the crystal's structure and ground state.", "A partly filled 5f shell has several states in r²SCAN, and a calculation can end in one that is up to 0.1 eV per atom above the lowest, with another gap and another ranking of the magnetic orders. An order of the 5f electrons can distort a crystal far more here than it really does: in our tests it strained a cubic one by 3.5%. In our tests against measurement, r²SCAN bound U₂N₃ too strongly, by 0.12 to 0.15 eV per atom, though it had UN's formation energy right.", "The ground state's moments on uranium are the spins alone, without the orbital moments that spin–orbit coupling brings. The real moments on uranium, and their order, may be quite different, or they may vanish.", "r²SCAN puts the filled 5f levels of uranium too high and the empty ones too low, so the real gap may be much wider than r²SCAN's.", "The ground state's two gaps alone don't show whether spin–orbit coupling has inverted the bands.", "With spin–orbit coupling a gap in r²SCAN is usually too narrow, unless the bands are inverted, so it needn't be nearer the real one than the gap without.", "r²SCAN can choose the wrong magnetic order, or give one to a crystal that really has none."], "caution": "Some of these results are doubtful; see the notes after them.", "structure": {"cell": {"a": 11.877, "b": 6.961, "c": 7.504, "beta": 122.31}, "sites": [["K", "2a", 0, 0, 0], ["K", "2a", 0, 0.4891, 0], ["K", "4c", 0.2443, 0.7641, 0.994], ["U", "2b", 0, 0.5123, 0.5], ["U", "4c", 0.2465, 0.7566, 0.4947], ["Ti", "2b", 0, 0.0478, 0.5], ["N", "4c", 0.0213, 0.251, 0.3399], ["N", "4c", 0.0302, 0.7274, 0.3246], ["N", "4c", 0.2096, 0.0103, 0.652], ["N", "4c", 0.2187, 0.5111, 0.6648]], "relaxed_in": "r²SCAN", "starting_structure": "a calculated one from the Alexandria database"}, "values": {"sites": {"K1": {"Vzz_1e21_V_per_m2": -4.62, "asymmetry": 0.02, "isotope": "39K", "quadrupole_coupling_size_MHz": 6.74, "highest_NQR_line_MHz": 3.37}, "K2": {"Vzz_1e21_V_per_m2": -5.1, "asymmetry": 0.15, "isotope": "39K", "quadrupole_coupling_size_MHz": 7.43, "highest_NQR_line_MHz": 3.73}, "K3": {"Vzz_1e21_V_per_m2": -5.3, "asymmetry": 0.05, "isotope": "39K", "quadrupole_coupling_size_MHz": 7.72, "highest_NQR_line_MHz": 3.86}, "U1": {"Vzz_1e21_V_per_m2": null}, "U2": {"Vzz_1e21_V_per_m2": null}, "Ti": {"Vzz_1e21_V_per_m2": -5.52, "asymmetry": 0.63, "isotope": "49Ti", "quadrupole_coupling_size_MHz": 33.0, "highest_NQR_line_MHz": 6.77}, "N1": {"Vzz_1e21_V_per_m2": 1.26, "asymmetry": 0.12, "Vzz_axis": "at 78° to its shortest bond (to Ti)", "isotope": "14N", "quadrupole_coupling_size_MHz": 0.625, "highest_NQR_line_MHz": 0.488}, "N2": {"Vzz_1e21_V_per_m2": -1.87, "asymmetry": 0.67, "Vzz_axis": "at 46° to its shortest bond (to U)", "isotope": "14N", "quadrupole_coupling_size_MHz": 0.924, "highest_NQR_line_MHz": 0.848}, "N3": {"Vzz_1e21_V_per_m2": 1.4, "asymmetry": 0.9, "Vzz_axis": "at 61° to its shortest bond (to Ti)", "isotope": "14N", "quadrupole_coupling_size_MHz": 0.694, "highest_NQR_line_MHz": 0.676}, "N4": {"Vzz_1e21_V_per_m2": 1.53, "asymmetry": 0.09, "Vzz_axis": "at 58° to its shortest bond (to U)", "isotope": "14N", "quadrupole_coupling_size_MHz": 0.756, "highest_NQR_line_MHz": 0.584}}}, "ground_state": {"method": "r²SCAN", "program": "dft", "energy_above_hull_meV_per_atom": 35, "magnetic_order": "antiferromagnetic", "kind_of_order_is_decided_in_this_method": false}, "notes_on_the_results": {"notes": ["In 10²¹ V/m², Vzz comes out as +72.0 (asymmetry 0.45) at U1 and +79.1 (asymmetry 0.18) at U2. That isn't given as a value, since the f shell may be partly filled, and this calculation can't be relied on for which of its orbitals are filled.", "By Löwdin's projections, N2's p orbital along the axis of Vzz holds 1.35 electrons, and the two across it 1.37 each on average; N3's p orbital along the axis of Vzz holds 1.38 electrons, and the two across it 1.38 each on average; N4's p orbital along the axis of Vzz holds 1.36 electrons, and the two across it 1.35 each on average. These counts move charge from anions to cations, so they compare only between sites with like neighbours, and to about 0.03 electron. In our tests an imbalance of under 0.2 electron followed the gradient poorly.", "Where the asymmetry is near 1, Vzz's sign and axis say little.", "The remaining notes are on the crystal's structure and ground state.", "The crystal's relaxation began in space group R-3m with 16 atoms in the primitive cell, and didn't keep that symmetry.", "Against the structure on which the magnetic orders were first compared, the lowest one's relaxation strains the crystal by up to 1.8% and shifts atoms by up to 0.29 Å."]}, "run_times": {"this_property": ["r²SCAN single point with electric field gradients (32 atoms, 512 k-points, spin-polarised): 14 min on 16 vCPUs (Intel Xeon).", "r²SCAN single point (32 atoms, 512 k-points, spin-polarised): 15 min on 16 vCPUs (Intel Xeon).", "Together these used 7.9 vCPU-hours."]}}